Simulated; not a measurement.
{"material": "amorphous Be₀.₇Hf₀.₃O₁.₃ on GaN", "family": "amorphous insulators on GaN and silicon carbide", "design": {"channel": "GaN", "host": "Be", "guest": "Hf", "share": 0.3, "nitrogen": 0}, "what": "one periodic stack of amorphous Be₀.₇Hf₀.₃O₁.₃ and GaN(0001), with two interfaces", "formula": "Be40Ga120Hf17H18N120O83", "method": "Quenched from the melt with the learned potential PET-MAD, and partly relaxed in r²SCAN with the channel's inner planes held. The barriers use this stack's line-up, HSE06 edges for the channel, and dielectric-dependent PBE0 edges for the vibrating glass. The channel is two mirrored halves, whose backs are capped with hydrogen and face each other across a gap.", "check_against_measurements": {"summary": "Barriers for holes were compared with 18 photoemission values from three groups, mostly of simple oxides on GaN. A change of insulator within one group's values was 0.63 eV off, against 1.03 eV for predicting no change, but among the metal oxides alone it was hardly better than predicting no change. Barriers for electrons failed the same check (1.6 eV off, no better than no change), and oxynitrides, the interface's own dipole and the other properties are unchecked.", "properties": {"barrier for holes": {"bar": "missed, with an error in a change of 0.63 eV, where 0.5 was allowed and predicting no change gives 1.03", "least_change_taken_as_resolved": "0.65 eV"}}, "failed": {"barrier for electrons": "an error in a change of 1.63 eV, against a bar of 0.50 and 1.60 for predicting no change"}}, "known_limit": "Against 12 measured cases on GaN and SiC, ten of this method's conduction edges were within about 0.8 eV, as often high as low. MgO's was about 3 eV too low, and that of an oxide of Al and Ti 1.5 eV too high. So a change in the barrier for electrons between insulators was no better than predicting none.", "caveats": ["By our own rule, a cell is partly crystallised if its cations' strongest Bragg peak is over half a perfect crystal's. Glassy ones have 0.15 to 0.4 of it, and some lie between.", "The hybrid's gaps of these glasses can miss those of real films by about 2 eV either way. Silica's is 9.9 eV against a measured 8.9 (Afanas'ev and Stesmans, 2000), and MgO's barriers on GaN are 2.3 eV for holes and 0.1 for electrons, against a measured 1.2 and 2.8 (Supardan and colleagues, 2019)."], "quench_ps": 14.1, "partly_crystallised": false, "strongest_bragg_peak_of_the_cations": 0.154, "barriers_ev": {"electrons": 2.281, "holes": 1.676}, "r2scan_gap_at_one_k_point_ev": 2.427, "largest_force_left_ev_angstrom": 0.067, "structure_from_learned_potential": {"lattice_angstrom": [[9.567, 5.524, 0.0], [-9.567, 5.524, 0.0], [0.0, 0.0, 44.578]], "sites_fractional": [["Ga", 0.9997, 0.4974, 0.6286], ["Ga", 0.1684, 0.8316, 0.6295], ["Ga", 0.0144, 0.0061, 0.6323], ["Ga", 0.1708, 0.3391, 0.6295], ["Ga", 0.3305, 0.6649, 0.6289], ["Ga", 0.3397, 0.1698, 0.6284], ["Ga", 0.5011, 0.5041, 0.6284], ["Ga", 0.6672, 0.8347, 0.6301], ["Ga", 0.4938, 0.9958, 0.6293], ["Ga", 0.6637, 0.3377, 0.6264], ["Ga", 0.836, 0.6675, 0.6287], ["Ga", 0.824, 0.1617, 0.6304], ["N", 0.163, 0.6639, 0.614], ["N", 0.3314, 0.9995, 0.6145], ["N", 0.1726, 0.1727, 0.6159], ["N", 0.3354, 0.5032, 0.6139], ["N", 0.4987, 0.8325, 0.6148], ["N", 0.499, 0.3375, 0.6134], ["N", 0.6703, 0.6704, 0.6152], ["N", 0.841, 0.0022, 0.6173], ["N", 0.6596, 0.1655, 0.6146], ["N", 0.8357, 0.5011, 0.6143], ["N", 0.0028, 0.836, 0.6157], ["N", 0.996, 0.3271, 0.6157], ["Ga", 0.1663, 0.6665, 0.5709], ["Ga", 0.3333, 0.9997, 0.571], ["Ga", 0.167, 0.1674, 0.5717], ["Ga", 0.3335, 0.5005, 0.5708], ["Ga", 0.4998, 0.8331, 0.5713], ["Ga", 0.4994, 0.3339, 0.5703], ["Ga", 0.6672, 0.6674, 0.5713], ["Ga", 0.8352, 0.0005, 0.5724], ["Ga", 0.6657, 0.166, 0.571], ["Ga", 0.8344, 0.5006, 0.5706], ["Ga", 0.0007, 0.8343, 0.5716], ["Ga", 0.9993, 0.332, 0.5716], ["N", 0.0, 0.5, 0.5568], ["N", 0.1667, 0.8333, 0.5568], ["N", 0.0, 0.0, 0.5568], ["N", 0.1667, 0.3333, 0.5568], ["N", 0.3333, 0.6667, 0.5568], ["N", 0.3333, 0.1667, 0.5568], ["N", 0.5, 0.5, 0.5568], ["N", 0.6667, 0.8333, 0.5568], ["N", 0.5, 0.0, 0.5568], ["N", 0.6667, 0.3333, 0.5568], ["N", 0.8333, 0.6667, 0.5568], ["N", 0.8333, 0.1667, 0.5568], ["Ga", 0.0, 0.5, 0.5129], ["Ga", 0.1667, 0.8333, 0.5129], ["Ga", 0.0, 0.0, 0.5129], ["Ga", 0.1667, 0.3333, 0.5129], ["Ga", 0.3333, 0.6667, 0.5129], ["Ga", 0.3333, 0.1667, 0.5129], ["Ga", 0.5, 0.5, 0.5129], ["Ga", 0.6667, 0.8333, 0.5129], ["Ga", 0.5, 0.0, 0.5129], ["Ga", 0.6667, 0.3333, 0.5129], ["Ga", 0.8333, 0.6667, 0.5129], ["Ga", 0.8333, 0.1667, 0.5129], ["N", 0.1667, 0.6667, 0.4985], ["N", 0.3333, 1.0, 0.4985], ["N", 0.1667, 0.1667, 0.4985], ["N", 0.3333, 0.5, 0.4985], ["N", 0.5, 0.8333, 0.4985], ["N", 0.5, 0.3333, 0.4985], ["N", 0.6667, 0.6667, 0.4985], ["N", 0.8333, 1.0, 0.4985], ["N", 0.6667, 0.1667, 0.4985], ["N", 0.8333, 0.5, 0.4985], ["N", 0.0, 0.8333, 0.4985], ["N", 1.0, 0.3333, 0.4985], ["Ga", 0.1667, 0.6667, 0.4546], ["Ga", 0.3333, 1.0, 0.4546], ["Ga", 0.1667, 0.1667, 0.4546], ["Ga", 0.3333, 0.5, 0.4546], ["Ga", 0.5, 0.8333, 0.4546], ["Ga", 0.5, 0.3333, 0.4546], ["Ga", 0.6667, 0.6667, 0.4546], ["Ga", 0.8333, 1.0, 0.4546], ["Ga", 0.6667, 0.1667, 0.4546], ["Ga", 0.8333, 0.5, 0.4546], ["Ga", 0.0, 0.8333, 0.4546], ["Ga", 1.0, 0.3333, 0.4546], ["N", 0.0, 0.5, 0.4403], ["N", 0.1667, 0.8333, 0.4403], ["N", 0.0, 0.0, 0.4403], ["N", 0.1667, 0.3333, 0.4403], ["N", 0.3333, 0.6667, 0.4403], ["N", 0.3333, 0.1667, 0.4403], ["N", 0.5, 0.5, 0.4403], ["N", 0.6667, 0.8333, 0.4403], ["N", 0.5, 0.0, 0.4403], ["N", 0.6667, 0.3333, 0.4403], ["N", 0.8333, 0.6667, 0.4403], ["N", 0.8333, 0.1667, 0.4403], ["Ga", 0.0, 0.5, 0.3964], ["Ga", 0.1667, 0.8333, 0.3964], ["Ga", 0.0, 0.0, 0.3964], ["Ga", 0.1667, 0.3333, 0.3964], ["Ga", 0.3333, 0.6667, 0.3964], ["Ga", 0.3333, 0.1667, 0.3964], ["Ga", 0.5, 0.5, 0.3964], ["Ga", 0.6667, 0.8333, 0.3964], ["Ga", 0.5, 0.0, 0.3964], ["Ga", 0.6667, 0.3333, 0.3964], ["Ga", 0.8333, 0.6667, 0.3964], ["Ga", 0.8333, 0.1667, 0.3964], ["N", 0.1667, 0.6667, 0.382], ["N", 0.3333, 1.0, 0.382], ["N", 0.1667, 0.1667, 0.382], ["N", 0.3333, 0.5, 0.382], ["N", 0.5, 0.8333, 0.382], ["N", 0.5, 0.3333, 0.382], ["N", 0.6667, 0.6667, 0.382], ["N", 0.8333, 1.0, 0.382], ["N", 0.6667, 0.1667, 0.382], ["N", 0.8333, 0.5, 0.382], ["N", 0.0, 0.8333, 0.382], ["N", 1.0, 0.3333, 0.382], ["H", 0.3333, 1.0, 0.3591], ["H", 0.1667, 0.1667, 0.3591], ["H", 0.3333, 0.5, 0.3591], ["H", 0.5, 0.8333, 0.3591], ["H", 0.6667, 0.6667, 0.3591], ["H", 0.6667, 0.1667, 0.3591], ["H", 0.8333, 0.5, 0.3591], ["H", 0.0, 0.8333, 0.3591], ["H", 1.0, 0.3333, 0.3591], ["Ga", 0.0049, 0.4966, 0.0006], ["Ga", 0.169, 0.8335, 0.9995], ["Ga", 0.012, 0.003, 0.9981], ["Ga", 0.1679, 0.33, 0.0012], ["Ga", 0.3325, 0.6701, 0.9992], ["Ga", 0.3396, 0.1635, 0.9999], ["Ga", 0.5068, 0.4979, 0.001], ["Ga", 0.6711, 0.8348, 0.0007], ["Ga", 0.5044, 0.9977, 0.0025], ["Ga", 0.6655, 0.3277, 0.9996], ["Ga", 0.8404, 0.6679, 0.9999], ["Ga", 0.8366, 0.165, 0.0007], ["N", 0.1666, 0.6673, 0.0148], ["N", 0.3359, 0.9957, 0.0151], ["N", 0.1749, 0.1673, 0.0147], ["N", 0.3372, 0.5026, 0.0122], ["N", 0.5025, 0.8295, 0.015], ["N", 0.5013, 0.3304, 0.0153], ["N", 0.6727, 0.6685, 0.0144], ["N", 0.842, 0.999, 0.0136], ["N", 0.6702, 0.166, 0.0153], ["N", 0.835, 0.497, 0.0127], ["N", 0.0039, 0.8348, 0.0142], ["N", 0.0011, 0.33, 0.0155], ["Ga", 0.1668, 0.6674, 0.0583], ["Ga", 0.3332, 0.9993, 0.0585], ["Ga", 0.1676, 0.1662, 0.0582], ["Ga", 0.3339, 0.5008, 0.0575], ["Ga", 0.5002, 0.8325, 0.0586], ["Ga", 0.4998, 0.3324, 0.0585], ["Ga", 0.6679, 0.6674, 0.0582], ["Ga", 0.8353, 0.0, 0.0578], ["Ga", 0.6674, 0.1671, 0.0586], ["Ga", 0.8334, 0.4994, 0.0576], ["Ga", 0.0008, 0.8341, 0.0579], ["Ga", 0.9998, 0.3328, 0.0587], ["N", 0.0, 0.5, 0.0726], ["N", 0.1667, 0.8333, 0.0726], ["N", 0.0, 0.0, 0.0726], ["N", 0.1667, 0.3333, 0.0726], ["N", 0.3333, 0.6667, 0.0726], ["N", 0.3333, 0.1667, 0.0726], ["N", 0.5, 0.5, 0.0726], ["N", 0.6667, 0.8333, 0.0726], ["N", 0.5, 0.0, 0.0726], ["N", 0.6667, 0.3333, 0.0726], ["N", 0.8333, 0.6667, 0.0726], ["N", 0.8333, 0.1667, 0.0726], ["Ga", 0.0, 0.5, 0.1165], ["Ga", 0.1667, 0.8333, 0.1165], ["Ga", 0.0, 0.0, 0.1165], ["Ga", 0.1667, 0.3333, 0.1165], ["Ga", 0.3333, 0.6667, 0.1165], ["Ga", 0.3333, 0.1667, 0.1165], ["Ga", 0.5, 0.5, 0.1165], ["Ga", 0.6667, 0.8333, 0.1165], ["Ga", 0.5, 0.0, 0.1165], ["Ga", 0.6667, 0.3333, 0.1165], ["Ga", 0.8333, 0.6667, 0.1165], ["Ga", 0.8333, 0.1667, 0.1165], ["N", 0.1667, 0.6667, 0.1309], ["N", 0.3333, 1.0, 0.1309], ["N", 0.1667, 0.1667, 0.1309], ["N", 0.3333, 0.5, 0.1309], ["N", 0.5, 0.8333, 0.1309], ["N", 0.5, 0.3333, 0.1309], ["N", 0.6667, 0.6667, 0.1309], ["N", 0.8333, 1.0, 0.1309], ["N", 0.6667, 0.1667, 0.1309], ["N", 0.8333, 0.5, 0.1309], ["N", 0.0, 0.8333, 0.1309], ["N", 1.0, 0.3333, 0.1309], ["Ga", 0.1667, 0.6667, 0.1748], ["Ga", 0.3333, 1.0, 0.1748], ["Ga", 0.1667, 0.1667, 0.1748], ["Ga", 0.3333, 0.5, 0.1748], ["Ga", 0.5, 0.8333, 0.1748], ["Ga", 0.5, 0.3333, 0.1748], ["Ga", 0.6667, 0.6667, 0.1748], ["Ga", 0.8333, 1.0, 0.1748], ["Ga", 0.6667, 0.1667, 0.1748], ["Ga", 0.8333, 0.5, 0.1748], ["Ga", 0.0, 0.8333, 0.1748], ["Ga", 1.0, 0.3333, 0.1748], ["N", 0.0, 0.5, 0.1891], ["N", 0.1667, 0.8333, 0.1891], ["N", 0.0, 0.0, 0.1891], ["N", 0.1667, 0.3333, 0.1891], ["N", 0.3333, 0.6667, 0.1891], ["N", 0.3333, 0.1667, 0.1891], ["N", 0.5, 0.5, 0.1891], ["N", 0.6667, 0.8333, 0.1891], ["N", 0.5, 0.0, 0.1891], ["N", 0.6667, 0.3333, 0.1891], ["N", 0.8333, 0.6667, 0.1891], ["N", 0.8333, 0.1667, 0.1891], ["Ga", 0.0, 0.5, 0.233], ["Ga", 0.1667, 0.8333, 0.233], ["Ga", 0.0, 0.0, 0.233], ["Ga", 0.1667, 0.3333, 0.233], ["Ga", 0.3333, 0.6667, 0.233], ["Ga", 0.3333, 0.1667, 0.233], ["Ga", 0.5, 0.5, 0.233], ["Ga", 0.6667, 0.8333, 0.233], ["Ga", 0.5, 0.0, 0.233], ["Ga", 0.6667, 0.3333, 0.233], ["Ga", 0.8333, 0.6667, 0.233], ["Ga", 0.8333, 0.1667, 0.233], ["N", 0.1667, 0.6667, 0.2474], ["N", 0.3333, 1.0, 0.2474], ["N", 0.1667, 0.1667, 0.2474], ["N", 0.3333, 0.5, 0.2474], ["N", 0.5, 0.8333, 0.2474], ["N", 0.5, 0.3333, 0.2474], ["N", 0.6667, 0.6667, 0.2474], ["N", 0.8333, 1.0, 0.2474], ["N", 0.6667, 0.1667, 0.2474], ["N", 0.8333, 0.5, 0.2474], ["N", 0.0, 0.8333, 0.2474], ["N", 1.0, 0.3333, 0.2474], ["H", 0.3333, 1.0, 0.2703], ["H", 0.1667, 0.1667, 0.2703], ["H", 0.3333, 0.5, 0.2703], ["H", 0.5, 0.8333, 0.2703], ["H", 0.6667, 0.6667, 0.2703], ["H", 0.6667, 0.1667, 0.2703], ["H", 0.8333, 0.5, 0.2703], ["H", 0.0, 0.8333, 0.2703], ["H", 1.0, 0.3333, 0.2703], ["Be", 0.6666, 0.5755, 0.8244], ["O", 0.5744, 0.4162, 0.837], ["O", 0.3135, 0.7094, 0.9587], ["O", 0.5619, 0.1827, 0.7073], ["Hf", 0.1834, 0.0382, 0.8128], ["Be", 0.236, 0.1231, 0.6911], ["O", 0.8386, 0.7957, 0.9081], ["O", 0.4376, 0.8965, 0.817], ["Be", 0.0579, 0.4952, 0.8001], ["O", 0.9825, 0.2022, 0.8624], ["Be", 0.9851, 0.0684, 0.8486], ["O", 0.4987, 0.0071, 0.7582], ["Be", 0.8537, 0.785, 0.872], ["O", 0.1951, 0.5149, 0.9169], ["O", 0.3785, 0.1759, 0.6697], ["O", 0.437, 0.8468, 0.9104], ["Hf", 0.3698, 0.6526, 0.8954], ["O", 0.8808, 0.2673, 0.7241], ["O", 0.2747, 0.0959, 0.7702], ["O", 0.9905, 0.3461, 0.8147], ["Be", 0.5357, 0.9393, 0.845], ["Hf", 0.0095, 0.7836, 0.9242], ["Be", 0.4135, 0.8525, 0.9443], ["Be", 0.1643, 0.6155, 0.9418], ["Hf", 0.48, 0.182, 0.7503], ["O", 0.1745, 0.4796, 0.7179], ["O", 0.5106, 0.516, 0.6695], ["O", 0.6279, 0.2975, 0.9588], ["O", 0.1611, 0.8517, 0.9577], ["O", 0.3732, 0.4765, 0.7535], ["O", 0.3527, 0.1322, 0.9592], ["O", 0.518, 0.9923, 0.9607], ["O", 0.5014, 0.1198, 0.9139], ["O", 0.1338, 0.0698, 0.8578], ["O", 0.7858, 0.4677, 0.7196], ["Be", 0.6657, 0.8174, 0.7024], ["O", 0.6969, 0.0516, 0.9133], ["O", 0.0232, 0.091, 0.8097], ["Be", 0.6082, 0.4109, 0.9429], ["O", 0.5623, 0.5041, 0.9616], ["Hf", 0.5234, 0.4633, 0.8771], ["O", 0.0458, 0.6925, 0.7203], ["O", 0.2871, 0.6514, 0.6692], ["O", 0.0432, 0.93, 0.7347], ["O", 0.4837, 0.7821, 0.7676], ["O", 0.0855, 0.015, 0.6721], ["Be", 0.4763, 0.8663, 0.7358], ["O", 0.6633, 0.3731, 0.6676], ["O", 0.9972, 0.7774, 0.8736], ["Hf", 0.6865, 0.574, 0.7023], ["Hf", 0.5576, 0.6465, 0.7626], ["Be", 0.4605, 0.1512, 0.8848], ["O", 0.3361, 0.7892, 0.7183], ["O", 0.195, 0.3838, 0.6699], ["O", 0.1377, 0.3014, 0.9606], ["O", 0.2392, 0.5428, 0.7954], ["O", 0.8985, 0.0562, 0.7357], ["Be", 0.2119, 0.012, 0.9459], ["O", 0.965, 0.3047, 0.9165], ["O", 0.0463, 0.844, 0.7985], ["Hf", 0.4015, 0.6638, 0.8244], ["O", 0.7942, 0.6081, 0.8018], ["Be", 0.5475, 0.0155, 0.9009], ["O", 0.2212, 0.2383, 0.7111], ["O", 0.5207, 0.6189, 0.9078], ["O", 0.5475, 0.6205, 0.8075], ["Hf", 0.1635, 0.6456, 0.7418], ["O", 0.8055, 0.8036, 0.711], ["Be", 0.1154, 0.173, 0.9427], ["Be", 0.6725, 0.9939, 0.9473], ["Be", 0.8789, 0.9935, 0.7923], ["O", 0.067, 0.6392, 0.9125], ["Be", 0.3876, 0.9986, 0.8372], ["O", 0.2987, 0.0447, 0.7154], ["O", 0.7556, 0.1456, 0.6701], ["O", 0.4999, 0.3753, 0.7139], ["Be", 0.8195, 0.1808, 0.9278], ["Hf", 0.6814, 0.6849, 0.9364], ["O", 0.6535, 0.8633, 0.6697], ["Be", 0.0282, 0.2298, 0.8948], ["Hf", 0.7753, 0.4694, 0.7665], ["O", 0.6616, 0.8387, 0.958], ["O", 0.808, 0.1319, 0.9606], ["O", 0.9855, 0.5165, 0.7691], ["O", 0.5452, 0.6573, 0.7151], ["Hf", 0.8064, 0.3357, 0.6913], ["O", 0.0076, 0.4613, 0.8684], ["O", 0.2865, 0.6945, 0.8591], ["Hf", 0.0965, 0.6712, 0.8604], ["Be", 0.2207, 0.1506, 0.889], ["Be", 0.9865, 0.3322, 0.8484], ["O", 0.822, 0.0956, 0.7884], ["O", 0.2414, 0.7914, 0.7755], ["Be", 0.7006, 0.8086, 0.8516], ["Be", 0.4112, 0.8758, 0.782], ["Be", 0.5061, 0.2937, 0.8142], ["O", 0.6978, 0.5907, 0.7488], ["O", 0.1809, 0.824, 0.6707], ["Be", 0.1958, 0.0133, 0.7422], ["O", 0.8502, 0.6712, 0.6705], ["O", 0.0508, 0.4924, 0.9612], ["Be", 0.6281, 0.9857, 0.6821], ["Be", 0.2445, 0.4346, 0.7739], ["O", 0.1756, 0.977, 0.9077], ["O", 0.8562, 0.6903, 0.958], ["Be", 0.1566, 0.501, 0.6807], ["O", 0.0722, 0.0291, 0.9574], ["Hf", 0.3638, 0.4542, 0.7038], ["O", 0.0678, 0.6274, 0.8184], ["O", 0.5058, 0.0416, 0.8638], ["Be", 0.1367, 0.9361, 0.8716], ["O", 0.8568, 0.9124, 0.8523], ["O", 0.5716, 0.8244, 0.8511], ["O", 0.3906, 0.2468, 0.8829], ["O", 0.5515, 0.3406, 0.7811], ["O", 0.1349, 0.1983, 0.9087], ["Be", 0.8909, 0.9073, 0.7398], ["Be", 0.0832, 0.386, 0.9435], ["O", 0.6988, 0.6626, 0.8569], ["Be", 0.4196, 0.0629, 0.6909], ["O", 0.9917, 0.4605, 0.6706], ["Be", 0.5231, 0.2886, 0.6878], ["Be", 0.3105, 0.7964, 0.6833], ["O", 0.3962, 0.1368, 0.822], ["Be", 0.035, 0.4658, 0.9024], ["Hf", 0.7341, 0.1011, 0.7501], ["O", 0.1053, 0.2932, 0.7692], ["O", 0.8253, 0.8514, 0.776], ["Hf", 0.055, 0.2447, 0.7271], ["Be", 0.9886, 0.2238, 0.7968], ["Hf", 0.0172, 0.8243, 0.6951], ["Be", 0.1192, 0.7541, 0.7971], ["O", 0.3882, 0.5333, 0.8589], ["O", 0.6501, 0.4813, 0.9116], ["O", 0.6263, 0.9394, 0.7184], ["O", 0.2239, 0.9056, 0.8458], ["O", 0.6984, 0.2578, 0.7612], ["Be", 0.8843, 0.7643, 0.7924], ["O", 0.4639, 0.9616, 0.6718], ["Be", 0.5, 0.1458, 0.9473]]}, "structure_after_r2scan": {"lattice_angstrom": [[9.567, 5.524, 0.0], [-9.567, 5.524, 0.0], [0.0, 0.0, 44.578]], "sites_fractional": [["Ga", 0.9984, 0.497, 0.6288], ["Ga", 0.167, 0.8312, 0.6294], ["Ga", 0.0128, 0.006, 0.6321], ["Ga", 0.1695, 0.3389, 0.6296], ["Ga", 0.3292, 0.6647, 0.6292], ["Ga", 0.3382, 0.1693, 0.6284], ["Ga", 0.4997, 0.5035, 0.6287], ["Ga", 0.6657, 0.8347, 0.6302], ["Ga", 0.4924, 0.9957, 0.6294], ["Ga", 0.6623, 0.3374, 0.6266], ["Ga", 0.8347, 0.6673, 0.6288], ["Ga", 0.823, 0.1616, 0.6306], ["N", 0.1619, 0.6637, 0.6141], ["N", 0.3304, 0.9995, 0.6145], ["N", 0.1718, 0.1727, 0.6159], ["N", 0.3347, 0.5033, 0.6141], ["N", 0.4974, 0.8324, 0.6149], ["N", 0.498, 0.3374, 0.6135], ["N", 0.6689, 0.67, 0.6155], ["N", 0.8395, 0.0021, 0.6174], ["N", 0.6589, 0.1656, 0.6147], ["N", 0.8344, 0.501, 0.6145], ["N", 0.0016, 0.8357, 0.6157], ["N", 0.995, 0.3271, 0.6157], ["Ga", 0.1661, 0.6663, 0.5709], ["Ga", 0.3332, 0.9997, 0.571], ["Ga", 0.167, 0.1676, 0.5717], ["Ga", 0.3336, 0.5007, 0.5709], ["Ga", 0.4994, 0.833, 0.5714], ["Ga", 0.4993, 0.3339, 0.5704], ["Ga", 0.6669, 0.6674, 0.5714], ["Ga", 0.835, 0.0006, 0.5724], ["Ga", 0.6655, 0.166, 0.5711], ["Ga", 0.8343, 0.5007, 0.5708], ["Ga", 0.0006, 0.8342, 0.5717], ["Ga", 0.9992, 0.332, 0.5717], ["N", 0.0, 0.5, 0.5568], ["N", 0.1667, 0.8333, 0.5568], ["N", 0.0, 0.0, 0.5568], ["N", 0.1667, 0.3333, 0.5568], ["N", 0.3333, 0.6667, 0.5568], ["N", 0.3333, 0.1667, 0.5568], ["N", 0.5, 0.5, 0.5568], ["N", 0.6667, 0.8333, 0.5568], ["N", 0.5, 0.0, 0.5568], ["N", 0.6667, 0.3333, 0.5568], ["N", 0.8333, 0.6667, 0.5568], ["N", 0.8333, 0.1667, 0.5568], ["Ga", 0.0, 0.5, 0.5129], ["Ga", 0.1667, 0.8333, 0.5129], ["Ga", 0.0, 0.0, 0.5129], ["Ga", 0.1667, 0.3333, 0.5129], ["Ga", 0.3333, 0.6667, 0.5129], ["Ga", 0.3333, 0.1667, 0.5129], ["Ga", 0.5, 0.5, 0.5129], ["Ga", 0.6667, 0.8333, 0.5129], ["Ga", 0.5, 0.0, 0.5129], ["Ga", 0.6667, 0.3333, 0.5129], ["Ga", 0.8333, 0.6667, 0.5129], ["Ga", 0.8333, 0.1667, 0.5129], ["N", 0.1667, 0.6667, 0.4985], ["N", 0.3333, 1.0, 0.4985], ["N", 0.1667, 0.1667, 0.4985], ["N", 0.3333, 0.5, 0.4985], ["N", 0.5, 0.8333, 0.4985], ["N", 0.5, 0.3333, 0.4985], ["N", 0.6667, 0.6667, 0.4985], ["N", 0.8333, 1.0, 0.4985], ["N", 0.6667, 0.1667, 0.4985], ["N", 0.8333, 0.5, 0.4985], ["N", 0.0, 0.8333, 0.4985], ["N", 1.0, 0.3333, 0.4985], ["Ga", 0.1667, 0.6667, 0.4546], ["Ga", 0.3333, 1.0, 0.4546], ["Ga", 0.1667, 0.1667, 0.4546], ["Ga", 0.3333, 0.5, 0.4546], ["Ga", 0.5, 0.8333, 0.4546], ["Ga", 0.5, 0.3333, 0.4546], ["Ga", 0.6667, 0.6667, 0.4546], ["Ga", 0.8333, 1.0, 0.4546], ["Ga", 0.6667, 0.1667, 0.4546], ["Ga", 0.8333, 0.5, 0.4546], ["Ga", 0.0, 0.8333, 0.4546], ["Ga", 1.0, 0.3333, 0.4546], ["N", 0.0, 0.5, 0.4403], ["N", 0.1667, 0.8333, 0.4403], ["N", 0.0, 0.0, 0.4403], ["N", 0.1667, 0.3333, 0.4403], ["N", 0.3333, 0.6667, 0.4403], ["N", 0.3333, 0.1667, 0.4403], ["N", 0.5, 0.5, 0.4403], ["N", 0.6667, 0.8333, 0.4403], ["N", 0.5, 0.0, 0.4403], ["N", 0.6667, 0.3333, 0.4403], ["N", 0.8333, 0.6667, 0.4403], ["N", 0.8333, 0.1667, 0.4403], ["Ga", 0.0, 0.5, 0.3964], ["Ga", 0.1667, 0.8333, 0.3964], ["Ga", 0.0, 0.0, 0.3964], ["Ga", 0.1667, 0.3333, 0.3964], ["Ga", 0.3333, 0.6667, 0.3964], ["Ga", 0.3333, 0.1667, 0.3964], ["Ga", 0.5, 0.5, 0.3964], ["Ga", 0.6667, 0.8333, 0.3964], ["Ga", 0.5, 0.0, 0.3964], ["Ga", 0.6667, 0.3333, 0.3964], ["Ga", 0.8333, 0.6667, 0.3964], ["Ga", 0.8333, 0.1667, 0.3964], ["N", 0.1667, 0.6667, 0.382], ["N", 0.3333, 1.0, 0.382], ["N", 0.1667, 0.1667, 0.382], ["N", 0.3333, 0.5, 0.382], ["N", 0.5, 0.8333, 0.382], ["N", 0.5, 0.3333, 0.382], ["N", 0.6667, 0.6667, 0.382], ["N", 0.8333, 1.0, 0.382], ["N", 0.6667, 0.1667, 0.382], ["N", 0.8333, 0.5, 0.382], ["N", 0.0, 0.8333, 0.382], ["N", 1.0, 0.3333, 0.382], ["H", 0.3333, 1.0, 0.3591], ["H", 0.1667, 0.1667, 0.3591], ["H", 0.3333, 0.5, 0.3591], ["H", 0.5, 0.8333, 0.3591], ["H", 0.6667, 0.6667, 0.3591], ["H", 0.6667, 0.1667, 0.3591], ["H", 0.8333, 0.5, 0.3591], ["H", 0.0, 0.8333, 0.3591], ["H", 1.0, 0.3333, 0.3591], ["Ga", 0.0032, 0.4971, 0.0006], ["Ga", 0.1671, 0.8343, 0.9993], ["Ga", 0.0097, 0.0032, 0.9981], ["Ga", 0.1657, 0.3303, 0.001], ["Ga", 0.3304, 0.6708, 0.9991], ["Ga", 0.3375, 0.1643, 0.9999], ["Ga", 0.5049, 0.4987, 0.001], ["Ga", 0.6689, 0.8352, 0.0006], ["Ga", 0.5022, 0.9982, 0.0023], ["Ga", 0.6636, 0.3285, 0.9995], ["Ga", 0.8382, 0.6689, 0.9997], ["Ga", 0.8343, 0.1651, 0.0006], ["N", 0.1651, 0.6681, 0.0148], ["N", 0.3342, 0.9965, 0.015], ["N", 0.1728, 0.1677, 0.0147], ["N", 0.3352, 0.503, 0.0122], ["N", 0.5006, 0.83, 0.0149], ["N", 0.4998, 0.3311, 0.0153], ["N", 0.6711, 0.6693, 0.0144], ["N", 0.84, 0.9993, 0.0136], ["N", 0.6682, 0.1664, 0.0152], ["N", 0.8335, 0.4979, 0.0126], ["N", 0.0023, 0.8353, 0.0142], ["N", 0.9993, 0.3302, 0.0154], ["Ga", 0.1666, 0.6676, 0.0582], ["Ga", 0.3329, 0.9993, 0.0584], ["Ga", 0.1675, 0.1664, 0.0581], ["Ga", 0.3336, 0.5009, 0.0574], ["Ga", 0.4998, 0.8325, 0.0585], ["Ga", 0.4996, 0.3324, 0.0584], ["Ga", 0.6678, 0.6676, 0.0582], ["Ga", 0.835, 1.0, 0.0577], ["Ga", 0.6671, 0.1672, 0.0585], ["Ga", 0.8331, 0.4996, 0.0575], ["Ga", 0.0005, 0.8341, 0.0579], ["Ga", 0.9995, 0.3327, 0.0586], ["N", 0.0, 0.5, 0.0726], ["N", 0.1667, 0.8333, 0.0726], ["N", 0.0, 0.0, 0.0726], ["N", 0.1667, 0.3333, 0.0726], ["N", 0.3333, 0.6667, 0.0726], ["N", 0.3333, 0.1667, 0.0726], ["N", 0.5, 0.5, 0.0726], ["N", 0.6667, 0.8333, 0.0726], ["N", 0.5, 0.0, 0.0726], ["N", 0.6667, 0.3333, 0.0726], ["N", 0.8333, 0.6667, 0.0726], ["N", 0.8333, 0.1667, 0.0726], ["Ga", 0.0, 0.5, 0.1165], ["Ga", 0.1667, 0.8333, 0.1165], ["Ga", 0.0, 0.0, 0.1165], ["Ga", 0.1667, 0.3333, 0.1165], ["Ga", 0.3333, 0.6667, 0.1165], ["Ga", 0.3333, 0.1667, 0.1165], ["Ga", 0.5, 0.5, 0.1165], ["Ga", 0.6667, 0.8333, 0.1165], ["Ga", 0.5, 0.0, 0.1165], ["Ga", 0.6667, 0.3333, 0.1165], ["Ga", 0.8333, 0.6667, 0.1165], ["Ga", 0.8333, 0.1667, 0.1165], ["N", 0.1667, 0.6667, 0.1309], ["N", 0.3333, 1.0, 0.1309], ["N", 0.1667, 0.1667, 0.1309], ["N", 0.3333, 0.5, 0.1309], ["N", 0.5, 0.8333, 0.1309], ["N", 0.5, 0.3333, 0.1309], ["N", 0.6667, 0.6667, 0.1309], ["N", 0.8333, 1.0, 0.1309], ["N", 0.6667, 0.1667, 0.1309], ["N", 0.8333, 0.5, 0.1309], ["N", 0.0, 0.8333, 0.1309], ["N", 1.0, 0.3333, 0.1309], ["Ga", 0.1667, 0.6667, 0.1748], ["Ga", 0.3333, 1.0, 0.1748], ["Ga", 0.1667, 0.1667, 0.1748], ["Ga", 0.3333, 0.5, 0.1748], ["Ga", 0.5, 0.8333, 0.1748], ["Ga", 0.5, 0.3333, 0.1748], ["Ga", 0.6667, 0.6667, 0.1748], ["Ga", 0.8333, 1.0, 0.1748], ["Ga", 0.6667, 0.1667, 0.1748], ["Ga", 0.8333, 0.5, 0.1748], ["Ga", 0.0, 0.8333, 0.1748], ["Ga", 1.0, 0.3333, 0.1748], ["N", 0.0, 0.5, 0.1891], ["N", 0.1667, 0.8333, 0.1891], ["N", 0.0, 0.0, 0.1891], ["N", 0.1667, 0.3333, 0.1891], ["N", 0.3333, 0.6667, 0.1891], ["N", 0.3333, 0.1667, 0.1891], ["N", 0.5, 0.5, 0.1891], ["N", 0.6667, 0.8333, 0.1891], ["N", 0.5, 0.0, 0.1891], ["N", 0.6667, 0.3333, 0.1891], ["N", 0.8333, 0.6667, 0.1891], ["N", 0.8333, 0.1667, 0.1891], ["Ga", 0.0, 0.5, 0.233], ["Ga", 0.1667, 0.8333, 0.233], ["Ga", 0.0, 0.0, 0.233], ["Ga", 0.1667, 0.3333, 0.233], ["Ga", 0.3333, 0.6667, 0.233], ["Ga", 0.3333, 0.1667, 0.233], ["Ga", 0.5, 0.5, 0.233], ["Ga", 0.6667, 0.8333, 0.233], ["Ga", 0.5, 0.0, 0.233], ["Ga", 0.6667, 0.3333, 0.233], ["Ga", 0.8333, 0.6667, 0.233], ["Ga", 0.8333, 0.1667, 0.233], ["N", 0.1667, 0.6667, 0.2474], ["N", 0.3333, 1.0, 0.2474], ["N", 0.1667, 0.1667, 0.2474], ["N", 0.3333, 0.5, 0.2474], ["N", 0.5, 0.8333, 0.2474], ["N", 0.5, 0.3333, 0.2474], ["N", 0.6667, 0.6667, 0.2474], ["N", 0.8333, 1.0, 0.2474], ["N", 0.6667, 0.1667, 0.2474], ["N", 0.8333, 0.5, 0.2474], ["N", 0.0, 0.8333, 0.2474], ["N", 1.0, 0.3333, 0.2474], ["H", 0.3333, 1.0, 0.2703], ["H", 0.1667, 0.1667, 0.2703], ["H", 0.3333, 0.5, 0.2703], ["H", 0.5, 0.8333, 0.2703], ["H", 0.6667, 0.6667, 0.2703], ["H", 0.6667, 0.1667, 0.2703], ["H", 0.8333, 0.5, 0.2703], ["H", 0.0, 0.8333, 0.2703], ["H", 1.0, 0.3333, 0.2703], ["Be", 0.6587, 0.5774, 0.8245], ["O", 0.5673, 0.4181, 0.837], ["O", 0.3081, 0.7091, 0.9586], ["O", 0.5573, 0.1812, 0.7071], ["Hf", 0.1757, 0.0385, 0.8127], ["Be", 0.2319, 0.1225, 0.691], ["O", 0.8325, 0.7976, 0.9082], ["O", 0.4313, 0.8984, 0.817], ["Be", 0.0518, 0.4962, 0.8], ["O", 0.9765, 0.2042, 0.8623], ["Be", 0.9778, 0.0695, 0.8487], ["O", 0.4916, 0.0073, 0.7579], ["Be", 0.8473, 0.7879, 0.8721], ["O", 0.1884, 0.5157, 0.9165], ["O", 0.3751, 0.176, 0.6698], ["O", 0.4291, 0.8495, 0.9104], ["Hf", 0.3637, 0.6552, 0.8951], ["O", 0.874, 0.2656, 0.7245], ["O", 0.269, 0.0958, 0.77], ["O", 0.9838, 0.3476, 0.8148], ["Be", 0.5269, 0.94, 0.8453], ["Hf", 0.0045, 0.7865, 0.9242], ["Be", 0.4056, 0.8529, 0.9442], ["Be", 0.1581, 0.6156, 0.9415], ["Hf", 0.4734, 0.1852, 0.7499], ["O", 0.1685, 0.4783, 0.7179], ["O", 0.507, 0.5128, 0.6699], ["O", 0.6235, 0.2997, 0.9588], ["O", 0.1579, 0.8534, 0.9576], ["O", 0.368, 0.4776, 0.7536], ["O", 0.3482, 0.1336, 0.9591], ["O", 0.5128, 0.9914, 0.9607], ["O", 0.4976, 0.1238, 0.9139], ["O", 0.1264, 0.0703, 0.8579], ["O", 0.7805, 0.4669, 0.7198], ["Be", 0.66, 0.8157, 0.7025], ["O", 0.6905, 0.0516, 0.9134], ["O", 0.0159, 0.0915, 0.8097], ["Be", 0.6041, 0.4137, 0.9428], ["O", 0.558, 0.5061, 0.9616], ["Hf", 0.5159, 0.4648, 0.8769], ["O", 0.0422, 0.6915, 0.7199], ["O", 0.2831, 0.6501, 0.6694], ["O", 0.0372, 0.9274, 0.7348], ["O", 0.4774, 0.7832, 0.7677], ["O", 0.0825, 0.0148, 0.6719], ["Be", 0.4712, 0.8671, 0.736], ["O", 0.66, 0.3719, 0.6677], ["O", 0.9907, 0.7797, 0.8737], ["Hf", 0.6825, 0.5737, 0.7025], ["Hf", 0.5539, 0.6489, 0.7627], ["Be", 0.454, 0.1523, 0.8848], ["O", 0.3311, 0.7887, 0.7184], ["O", 0.1933, 0.3841, 0.6699], ["O", 0.1336, 0.3023, 0.9605], ["O", 0.2323, 0.5442, 0.7949], ["O", 0.8935, 0.0556, 0.7363], ["Be", 0.2077, 0.0129, 0.9458], ["O", 0.9586, 0.3049, 0.9166], ["O", 0.0383, 0.8436, 0.7985], ["Hf", 0.3942, 0.6663, 0.8242], ["O", 0.7859, 0.6091, 0.802], ["Be", 0.5412, 0.0174, 0.9012], ["O", 0.2142, 0.2358, 0.7112], ["O", 0.5133, 0.6205, 0.908], ["O", 0.541, 0.6236, 0.8077], ["Hf", 0.1591, 0.6456, 0.742], ["O", 0.7994, 0.8026, 0.7112], ["Be", 0.1097, 0.1731, 0.9426], ["Be", 0.6658, 0.9939, 0.9474], ["Be", 0.8721, 0.9951, 0.7919], ["O", 0.0613, 0.6411, 0.9129], ["Be", 0.3806, 0.0013, 0.837], ["O", 0.292, 0.0427, 0.7151], ["O", 0.7537, 0.1447, 0.6703], ["O", 0.4948, 0.3715, 0.7145], ["Be", 0.814, 0.1802, 0.9277], ["Hf", 0.6753, 0.6862, 0.936], ["O", 0.6495, 0.8624, 0.6698], ["Be", 0.0217, 0.2311, 0.8946], ["Hf", 0.7688, 0.4696, 0.7667], ["O", 0.656, 0.8392, 0.9581], ["O", 0.8029, 0.1313, 0.9606], ["O", 0.9798, 0.5179, 0.7692], ["O", 0.5396, 0.6562, 0.7151], ["Hf", 0.8024, 0.3351, 0.6916], ["O", 0.0004, 0.462, 0.8683], ["O", 0.2785, 0.6948, 0.8589], ["Hf", 0.0887, 0.672, 0.8602], ["Be", 0.2139, 0.1509, 0.8889], ["Be", 0.9789, 0.3336, 0.8484], ["O", 0.8154, 0.0976, 0.7886], ["O", 0.2345, 0.793, 0.7755], ["Be", 0.6924, 0.8104, 0.8522], ["Be", 0.4044, 0.8781, 0.7819], ["Be", 0.4992, 0.2954, 0.8143], ["O", 0.6918, 0.5904, 0.7487], ["O", 0.1785, 0.8243, 0.6706], ["Be", 0.1902, 0.0116, 0.7422], ["O", 0.847, 0.6721, 0.6706], ["O", 0.046, 0.4924, 0.9611], ["Be", 0.6241, 0.9849, 0.6822], ["Be", 0.2387, 0.4358, 0.7738], ["O", 0.1713, 0.9795, 0.9075], ["O", 0.8514, 0.6922, 0.9579], ["Be", 0.1532, 0.4996, 0.6809], ["O", 0.0672, 0.0291, 0.9572], ["Hf", 0.3594, 0.4523, 0.7042], ["O", 0.0611, 0.6277, 0.8184], ["O", 0.4977, 0.0439, 0.8638], ["Be", 0.1299, 0.937, 0.8713], ["O", 0.8488, 0.9144, 0.8528], ["O", 0.5622, 0.8249, 0.852], ["O", 0.3834, 0.2479, 0.8831], ["O", 0.5446, 0.341, 0.7813], ["O", 0.1278, 0.1988, 0.9086], ["Be", 0.8854, 0.9069, 0.7397], ["Be", 0.0783, 0.3866, 0.9433], ["O", 0.692, 0.6649, 0.8571], ["Be", 0.4156, 0.0613, 0.6909], ["O", 0.9879, 0.4587, 0.6707], ["Be", 0.5196, 0.287, 0.6879], ["Be", 0.3052, 0.7942, 0.6835], ["O", 0.3884, 0.1392, 0.8222], ["Be", 0.0286, 0.4663, 0.9021], ["Hf", 0.7259, 0.1008, 0.7505], ["O", 0.0992, 0.2948, 0.7694], ["O", 0.8172, 0.8517, 0.776], ["Hf", 0.0489, 0.2436, 0.7275], ["Be", 0.9825, 0.2257, 0.797], ["Hf", 0.0145, 0.8246, 0.6951], ["Be", 0.1108, 0.7536, 0.7969], ["O", 0.3809, 0.5348, 0.8589], ["O", 0.6427, 0.4824, 0.9115], ["O", 0.6212, 0.9386, 0.7185], ["O", 0.2165, 0.9061, 0.8456], ["O", 0.6908, 0.2583, 0.761], ["Be", 0.8763, 0.7651, 0.7926], ["O", 0.4612, 0.9616, 0.6718], ["Be", 0.4953, 0.1499, 0.9471]]}, "definitions": "The barrier for holes is the channel's valence edge less the insulator's, and that for electrons is the insulator's conduction edge less the channel's. By our own rule, the glass's valence edge passes over one filled level for every 20 anions, which in oxides usually puts it 0.2 to 0.7 eV under the highest, and with nitrogen can put it further. Its conduction edge passes over up to as many empty levels that are spread over fewer than ten atoms.", "run_times": ["r²SCAN and HSE06 on the channel's crystal (4 atoms): 11 s on 16 vCPUs (Intel Xeon).", "melt, quench and vibrations of the glass with PET-MAD, 6 runs (124 atoms): 1,548 to 3,564 s each on 4 vCPUs (AMD EPYC, Intel Xeon).", "r²SCAN relaxation of the glass in the DFT code, 6 runs (124 atoms): 141 to 421 s each on 16 vCPUs (AMD EPYC, Intel Xeon).", "levels of the glass in the DFT code, once with HSE06 and twice with dielectric-dependent PBE0, 6 runs (124 atoms): 295 to 444 s each on 16 vCPUs (AMD EPYC).", "melt and quench of the insulator on the channel with PET-MAD, 10 runs (308 atoms): 1,004 to 3,912 s each on 16 vCPUs (AMD EPYC, Intel Xeon).", "r²SCAN relaxation of the stack in the DFT code, 10 runs (398 atoms): 371 to 1,036 s each on 16 vCPUs (AMD EPYC, Intel Xeon)."]}